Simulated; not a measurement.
{"series": "A film of polar (Pca2₁) Hf₀.₅Zr₀.₅O₂ (001), 8 cation planes thick, at the polar bulk's lattice, between two like electrodes, with Ga in place of all the outermost cations and 1/2 O removed for each outermost cation at the top face", "what_changes": "both electrodes", "about": "These values are gathered from the members' own records, and the series may have further members that aren't given here. A pair of members is compared in the methods that have both. The methods disagree on it if two put it in opposite orders, each by more than any stated margin, and it's otherwise too close to tell if one is within that margin. Signs are counted likewise. A percentage is null where the mean size is within the margin. Agreement between methods doesn't show that they're right.", "quantities": [{"quantity": "the electron barrier at the top electrode, with the polarisation pointing towards it, with HSE06's band edges, in eV", "methods_and_checks": ["Each is a shorted, periodic stack at 0 K, relaxed in r²SCAN+rVV10 in VASP from one domain, with interfaces that the learned potential PET-MAD proposed. The other methods are single points on that structure. The electrodes are strained onto the film, by amounts and in cells that can differ between members. An alloy is one ordered arrangement. A stack with an electrode of pure Fe, Co or Ni has collinear spin, and any other has no spin, even if it's magnetic. A barrier is the distance from the Fermi level to the film's band edge, extrapolated to its outermost cations along the straight line of the electrostatic potential at its middle's atoms, whose slope is the field. In a polar (001) fluorite that line is fitted with a tail from each face, which falls to 31% a plane, so its field is the one that the middle would have without the faces' distortions. The values with HSE06's edges are r²SCAN+rVV10's, moved by HSE06's shift of the edge in the film's bulk, so for one bulk their changes are r²SCAN+rVV10's own. These ideal interfaces miss our marks against measured ones, which are rough, oxidised and full of defects. Our 52 barriers with HSE06's edges are a mean of 0.6 eV (28%) off, counting three that we couldn't calculate as wholly wrong, and their changes between electrodes 0.47 eV (94%), with 71% of signs right. In GaN the Fermi level always came out too near the valence band, by up to 1.2 eV. In our own tests, HSE06 in the whole stack differed from its edges alone by a mean of 0.15 eV, and by up to 0.7 (25%). An electrode twice as thick moved two stacks' barriers by up to 0.07 eV (3%), and Quantum ESPRESSO matched VASP's PBEsol barriers to a mean of 0.01 eV (under 1%). Faces of nearly the same energy can have very different barriers, and the search can miss a lower one. Between HfO₂, Hf₀.₅Zr₀.₅O₂ and ZrO₂ on one electrode, beyond the usual shift between those films, 30% of the barriers differed by over 0.25 eV (14% of their mean), and the worst by 2.5 eV, which can reverse the change on switching. So such a difference may come from the face that was found, and not from the film or electrode."], "members": [{"member": "Ti-ended TiN(111)", "note": "Its cell has 79 Å², with an electrode strained by up to 1%. The film is reconstructed at both faces, which can move a barrier by several tenths of an eV. ", "HSE06's edges on r²SCAN+rVV10's line-up": 2.02}, {"member": "W(110)", "note": "Its cell has 79 Å², with an electrode strained by up to 2%. The film is reconstructed at the face that the polarisation points away from, which can move a barrier by several tenths of an eV. ", "HSE06's edges on r²SCAN+rVV10's line-up": 2.29}]}, {"quantity": "the electron barrier at the top electrode, with the polarisation pointing towards it, in eV", "methods_and_checks": ["Each is a shorted, periodic stack at 0 K, relaxed in r²SCAN+rVV10 in VASP from one domain, with interfaces that the learned potential PET-MAD proposed. The other methods are single points on that structure. The electrodes are strained onto the film, by amounts and in cells that can differ between members. An alloy is one ordered arrangement. A stack with an electrode of pure Fe, Co or Ni has collinear spin, and any other has no spin, even if it's magnetic. A barrier is the distance from the Fermi level to the film's band edge, extrapolated to its outermost cations along the straight line of the electrostatic potential at its middle's atoms, whose slope is the field. In a polar (001) fluorite that line is fitted with a tail from each face, which falls to 31% a plane, so its field is the one that the middle would have without the faces' distortions. These ideal interfaces miss our marks against measured ones, which are rough, oxidised and full of defects. Our 52 barriers with HSE06's edges are a mean of 0.6 eV (28%) off, counting three that we couldn't calculate as wholly wrong, and their changes between electrodes 0.47 eV (94%), with 71% of signs right. In GaN the Fermi level always came out too near the valence band, by up to 1.2 eV. In our own tests, HSE06 in the whole stack differed from its edges alone by a mean of 0.15 eV, and by up to 0.7 (25%). An electrode twice as thick moved two stacks' barriers by up to 0.07 eV (3%), and Quantum ESPRESSO matched VASP's PBEsol barriers to a mean of 0.01 eV (under 1%). Faces of nearly the same energy can have very different barriers, and the search can miss a lower one. Between HfO₂, Hf₀.₅Zr₀.₅O₂ and ZrO₂ on one electrode, beyond the usual shift between those films, 30% of the barriers differed by over 0.25 eV (14% of their mean), and the worst by 2.5 eV, which can reverse the change on switching. So such a difference may come from the face that was found, and not from the film or electrode."], "members": [{"member": "Ti-ended TiN(111)", "note": "Its cell has 79 Å², with an electrode strained by up to 1%. The film is reconstructed at both faces, which can move a barrier by several tenths of an eV. ", "r²SCAN+rVV10": 1.6, "PBEsol": 1.4, "LDA": 1.37, "RPBE": 1.46}, {"member": "W(110)", "note": "Its cell has 79 Å², with an electrode strained by up to 2%. The film is reconstructed at the face that the polarisation points away from, which can move a barrier by several tenths of an eV. ", "r²SCAN+rVV10": 1.87, "PBEsol": 1.63, "LDA": 1.58, "RPBE": 1.7}], "agreement": {"margin": 0.05, "all methods": {"on_each_member's_sign": {"agree": 2, "disagree": 0}, "on_each_pair's_order": {"agree": 1, "disagree": 0}}, "PBEsol against r²SCAN+rVV10": {"on_each_member's_sign": {"agree": 2, "disagree": 0}, "on_each_pair's_order": {"agree": 1, "disagree": 0}, "mean_difference": -0.22, "mean_absolute_difference_as_percent_of_the_mean_size": 12.7, "mean_absolute_difference_in_changes_between_members_as_percent_of_their_mean_size": 14.8}, "LDA against r²SCAN+rVV10": {"on_each_member's_sign": {"agree": 2, "disagree": 0}, "on_each_pair's_order": {"agree": 1, "disagree": 0}, "mean_difference": -0.26, "mean_absolute_difference_as_percent_of_the_mean_size": 15.0, "mean_absolute_difference_in_changes_between_members_as_percent_of_their_mean_size": 22.2}, "RPBE against r²SCAN+rVV10": {"on_each_member's_sign": {"agree": 2, "disagree": 0}, "on_each_pair's_order": {"agree": 1, "disagree": 0}, "mean_difference": -0.155, "mean_absolute_difference_as_percent_of_the_mean_size": 8.9, "mean_absolute_difference_in_changes_between_members_as_percent_of_their_mean_size": 11.1}}}, {"quantity": "the electron barrier at the top electrode, with the polarisation pointing away from it, with HSE06's band edges, in eV", "methods_and_checks": ["Each is a shorted, periodic stack at 0 K, relaxed in r²SCAN+rVV10 in VASP from one domain, with interfaces that the learned potential PET-MAD proposed. The other methods are single points on that structure. The electrodes are strained onto the film, by amounts and in cells that can differ between members. An alloy is one ordered arrangement. A stack with an electrode of pure Fe, Co or Ni has collinear spin, and any other has no spin, even if it's magnetic. A barrier is the distance from the Fermi level to the film's band edge, extrapolated to its outermost cations along the straight line of the electrostatic potential at its middle's atoms, whose slope is the field. In a polar (001) fluorite that line is fitted with a tail from each face, which falls to 31% a plane, so its field is the one that the middle would have without the faces' distortions. The values with HSE06's edges are r²SCAN+rVV10's, moved by HSE06's shift of the edge in the film's bulk, so for one bulk their changes are r²SCAN+rVV10's own. These ideal interfaces miss our marks against measured ones, which are rough, oxidised and full of defects. Our 52 barriers with HSE06's edges are a mean of 0.6 eV (28%) off, counting three that we couldn't calculate as wholly wrong, and their changes between electrodes 0.47 eV (94%), with 71% of signs right. In GaN the Fermi level always came out too near the valence band, by up to 1.2 eV. In our own tests, HSE06 in the whole stack differed from its edges alone by a mean of 0.15 eV, and by up to 0.7 (25%). An electrode twice as thick moved two stacks' barriers by up to 0.07 eV (3%), and Quantum ESPRESSO matched VASP's PBEsol barriers to a mean of 0.01 eV (under 1%). Faces of nearly the same energy can have very different barriers, and the search can miss a lower one. Between HfO₂, Hf₀.₅Zr₀.₅O₂ and ZrO₂ on one electrode, beyond the usual shift between those films, 30% of the barriers differed by over 0.25 eV (14% of their mean), and the worst by 2.5 eV, which can reverse the change on switching. So such a difference may come from the face that was found, and not from the film or electrode."], "members": [{"member": "Ti-ended TiN(111)", "note": "Its cell has 79 Å², with an electrode strained by up to 1%. The film is reconstructed at both faces, which can move a barrier by several tenths of an eV. ", "HSE06's edges on r²SCAN+rVV10's line-up": 2.57}, {"member": "W(110)", "note": "Its cell has 79 Å², with an electrode strained by up to 2%. The film is reconstructed at the face that the polarisation points away from, which can move a barrier by several tenths of an eV. ", "HSE06's edges on r²SCAN+rVV10's line-up": 3.33}]}, {"quantity": "the electron barrier at the top electrode, with the polarisation pointing away from it, in eV", "methods_and_checks": ["Each is a shorted, periodic stack at 0 K, relaxed in r²SCAN+rVV10 in VASP from one domain, with interfaces that the learned potential PET-MAD proposed. The other methods are single points on that structure. The electrodes are strained onto the film, by amounts and in cells that can differ between members. An alloy is one ordered arrangement. A stack with an electrode of pure Fe, Co or Ni has collinear spin, and any other has no spin, even if it's magnetic. A barrier is the distance from the Fermi level to the film's band edge, extrapolated to its outermost cations along the straight line of the electrostatic potential at its middle's atoms, whose slope is the field. In a polar (001) fluorite that line is fitted with a tail from each face, which falls to 31% a plane, so its field is the one that the middle would have without the faces' distortions. These ideal interfaces miss our marks against measured ones, which are rough, oxidised and full of defects. Our 52 barriers with HSE06's edges are a mean of 0.6 eV (28%) off, counting three that we couldn't calculate as wholly wrong, and their changes between electrodes 0.47 eV (94%), with 71% of signs right. In GaN the Fermi level always came out too near the valence band, by up to 1.2 eV. In our own tests, HSE06 in the whole stack differed from its edges alone by a mean of 0.15 eV, and by up to 0.7 (25%). An electrode twice as thick moved two stacks' barriers by up to 0.07 eV (3%), and Quantum ESPRESSO matched VASP's PBEsol barriers to a mean of 0.01 eV (under 1%). Faces of nearly the same energy can have very different barriers, and the search can miss a lower one. Between HfO₂, Hf₀.₅Zr₀.₅O₂ and ZrO₂ on one electrode, beyond the usual shift between those films, 30% of the barriers differed by over 0.25 eV (14% of their mean), and the worst by 2.5 eV, which can reverse the change on switching. So such a difference may come from the face that was found, and not from the film or electrode."], "members": [{"member": "Ti-ended TiN(111)", "note": "Its cell has 79 Å², with an electrode strained by up to 1%. The film is reconstructed at both faces, which can move a barrier by several tenths of an eV. ", "r²SCAN+rVV10": 2.15, "PBEsol": 1.93, "LDA": 1.92, "RPBE": 1.97}, {"member": "W(110)", "note": "Its cell has 79 Å², with an electrode strained by up to 2%. The film is reconstructed at the face that the polarisation points away from, which can move a barrier by several tenths of an eV. ", "r²SCAN+rVV10": 2.91, "PBEsol": 2.56, "LDA": 2.5, "RPBE": 2.64}], "agreement": {"margin": 0.05, "all methods": {"on_each_member's_sign": {"agree": 2, "disagree": 0}, "on_each_pair's_order": {"agree": 1, "disagree": 0}}, "PBEsol against r²SCAN+rVV10": {"on_each_member's_sign": {"agree": 2, "disagree": 0}, "on_each_pair's_order": {"agree": 1, "disagree": 0}, "mean_difference": -0.285, "mean_absolute_difference_as_percent_of_the_mean_size": 11.3, "mean_absolute_difference_in_changes_between_members_as_percent_of_their_mean_size": 17.1}, "LDA against r²SCAN+rVV10": {"on_each_member's_sign": {"agree": 2, "disagree": 0}, "on_each_pair's_order": {"agree": 1, "disagree": 0}, "mean_difference": -0.32, "mean_absolute_difference_as_percent_of_the_mean_size": 12.6, "mean_absolute_difference_in_changes_between_members_as_percent_of_their_mean_size": 23.7}, "RPBE against r²SCAN+rVV10": {"on_each_member's_sign": {"agree": 2, "disagree": 0}, "on_each_pair's_order": {"agree": 1, "disagree": 0}, "mean_difference": -0.225, "mean_absolute_difference_as_percent_of_the_mean_size": 8.9, "mean_absolute_difference_in_changes_between_members_as_percent_of_their_mean_size": 11.8}}}, {"quantity": "the upward polarisation in the film's middle, as a share of the bulk's at the same strain, after relaxing from the upward state", "methods_and_checks": ["Each is a shorted, periodic stack at 0 K, relaxed in r²SCAN+rVV10 in VASP from one domain, with interfaces that the learned potential PET-MAD proposed. The other methods are single points on that structure. The electrodes are strained onto the film, by amounts and in cells that can differ between members. An alloy is one ordered arrangement. A stack with an electrode of pure Fe, Co or Ni has collinear spin, and any other has no spin, even if it's magnetic. The barriers' changes on switching also miss our mark. Eight are a mean of 0.7 eV (130%) from measured ones, which is worse than guessing no change. SrRuO₃'s screening length on BaTiO₃ is 2.1 and 3.4 times two measured ones. An electrode twice as thick moved two stacks' changes by 0.05 eV (14 and 10%). Faces of nearly the same energy can have very different barriers, and the search can miss a lower one. Between HfO₂, Hf₀.₅Zr₀.₅O₂ and ZrO₂ on one electrode, beyond the usual shift between those films, 30% of the barriers differed by over 0.25 eV (14% of their mean), and the worst by 2.5 eV, which can reverse the change on switching. So such a difference may come from the face that was found, and not from the film or electrode."], "members": [{"member": "Ti-ended TiN(111)", "note": "Its cell has 79 Å², with an electrode strained by up to 1%. The film is reconstructed at both faces, which can move a barrier by several tenths of an eV. ", "r²SCAN+rVV10": 1.09}, {"member": "W(110)", "note": "Its cell has 79 Å², with an electrode strained by up to 2%. The film is reconstructed at the face that the polarisation points away from, which can move a barrier by several tenths of an eV. ", "r²SCAN+rVV10": 1.05}]}, {"quantity": "the downward polarisation in the film's middle, as a share of the bulk's at the same strain, after relaxing from the downward state", "methods_and_checks": ["Each is a shorted, periodic stack at 0 K, relaxed in r²SCAN+rVV10 in VASP from one domain, with interfaces that the learned potential PET-MAD proposed. The other methods are single points on that structure. The electrodes are strained onto the film, by amounts and in cells that can differ between members. An alloy is one ordered arrangement. A stack with an electrode of pure Fe, Co or Ni has collinear spin, and any other has no spin, even if it's magnetic. The barriers' changes on switching also miss our mark. Eight are a mean of 0.7 eV (130%) from measured ones, which is worse than guessing no change. SrRuO₃'s screening length on BaTiO₃ is 2.1 and 3.4 times two measured ones. An electrode twice as thick moved two stacks' changes by 0.05 eV (14 and 10%). Faces of nearly the same energy can have very different barriers, and the search can miss a lower one. Between HfO₂, Hf₀.₅Zr₀.₅O₂ and ZrO₂ on one electrode, beyond the usual shift between those films, 30% of the barriers differed by over 0.25 eV (14% of their mean), and the worst by 2.5 eV, which can reverse the change on switching. So such a difference may come from the face that was found, and not from the film or electrode."], "members": [{"member": "Ti-ended TiN(111)", "note": "Its cell has 79 Å², with an electrode strained by up to 1%. The film is reconstructed at both faces, which can move a barrier by several tenths of an eV. ", "r²SCAN+rVV10": 0.66}, {"member": "W(110)", "note": "Its cell has 79 Å², with an electrode strained by up to 2%. The film is reconstructed at the face that the polarisation points away from, which can move a barrier by several tenths of an eV. ", "r²SCAN+rVV10": 0.84}]}, {"quantity": "the top electrode's electron barrier with the polarisation pointing away from it, less that with it pointing towards it, in eV", "methods_and_checks": ["Each is a shorted, periodic stack at 0 K, relaxed in r²SCAN+rVV10 in VASP from one domain, with interfaces that the learned potential PET-MAD proposed. The other methods are single points on that structure. The electrodes are strained onto the film, by amounts and in cells that can differ between members. An alloy is one ordered arrangement. A stack with an electrode of pure Fe, Co or Ni has collinear spin, and any other has no spin, even if it's magnetic. A barrier is the distance from the Fermi level to the film's band edge, extrapolated to its outermost cations along the straight line of the electrostatic potential at its middle's atoms, whose slope is the field. In a polar (001) fluorite that line is fitted with a tail from each face, which falls to 31% a plane, so its field is the one that the middle would have without the faces' distortions. A cubic electrode on a perovskite starts from one registry in both polarities, and otherwise each polarity has its own lowest interfaces. A change in their bonding can outweigh the imperfect screening, and reverse the sign. The barriers' changes on switching also miss our mark. Eight are a mean of 0.7 eV (130%) from measured ones, which is worse than guessing no change. SrRuO₃'s screening length on BaTiO₃ is 2.1 and 3.4 times two measured ones. An electrode twice as thick moved two stacks' changes by 0.05 eV (14 and 10%). Faces of nearly the same energy can have very different barriers, and the search can miss a lower one. Between HfO₂, Hf₀.₅Zr₀.₅O₂ and ZrO₂ on one electrode, beyond the usual shift between those films, 30% of the barriers differed by over 0.25 eV (14% of their mean), and the worst by 2.5 eV, which can reverse the change on switching. So such a difference may come from the face that was found, and not from the film or electrode."], "members": [{"member": "Ti-ended TiN(111)", "note": "Its cell has 79 Å², with an electrode strained by up to 1%. The film is reconstructed at both faces, which can move a barrier by several tenths of an eV. ", "r²SCAN+rVV10": 0.55, "PBEsol": 0.53, "LDA": 0.56, "RPBE": 0.52}, {"member": "W(110)", "note": "Its cell has 79 Å², with an electrode strained by up to 2%. The film is reconstructed at the face that the polarisation points away from, which can move a barrier by several tenths of an eV. ", "r²SCAN+rVV10": 1.04, "PBEsol": 0.93, "LDA": 0.92, "RPBE": 0.94}], "agreement": {"margin": 0.05, "all methods": {"on_each_member's_sign": {"agree": 2, "disagree": 0}, "on_each_pair's_order": {"agree": 1, "disagree": 0}}, "PBEsol against r²SCAN+rVV10": {"on_each_member's_sign": {"agree": 2, "disagree": 0}, "on_each_pair's_order": {"agree": 1, "disagree": 0}, "mean_difference": -0.065, "mean_absolute_difference_as_percent_of_the_mean_size": 8.2, "mean_absolute_difference_in_changes_between_members_as_percent_of_their_mean_size": 18.4}, "LDA against r²SCAN+rVV10": {"on_each_member's_sign": {"agree": 2, "disagree": 0}, "on_each_pair's_order": {"agree": 1, "disagree": 0}, "mean_difference": -0.055, "mean_absolute_difference_as_percent_of_the_mean_size": 8.2, "mean_absolute_difference_in_changes_between_members_as_percent_of_their_mean_size": 26.5}, "RPBE against r²SCAN+rVV10": {"on_each_member's_sign": {"agree": 2, "disagree": 0}, "on_each_pair's_order": {"agree": 1, "disagree": 0}, "mean_difference": -0.065, "mean_absolute_difference_as_percent_of_the_mean_size": 8.2, "mean_absolute_difference_in_changes_between_members_as_percent_of_their_mean_size": 14.3}}}, {"quantity": "the top electrode's effective screening length, in Å", "methods_and_checks": ["Each is a shorted, periodic stack at 0 K, relaxed in r²SCAN+rVV10 in VASP from one domain, with interfaces that the learned potential PET-MAD proposed. The other methods are single points on that structure. The electrodes are strained onto the film, by amounts and in cells that can differ between members. An alloy is one ordered arrangement. A stack with an electrode of pure Fe, Co or Ni has collinear spin, and any other has no spin, even if it's magnetic. A barrier is the distance from the Fermi level to the film's band edge, extrapolated to its outermost cations along the straight line of the electrostatic potential at its middle's atoms, whose slope is the field. In a polar (001) fluorite that line is fitted with a tail from each face, which falls to 31% a plane, so its field is the one that the middle would have without the faces' distortions. The effective screening length is ε₀ times the barrier's change on switching, over the displacement field's. A cubic electrode on a perovskite starts from one registry in both polarities, and otherwise each polarity has its own lowest interfaces. A change in their bonding can outweigh the imperfect screening, and reverse the sign. The barriers' changes on switching also miss our mark. Eight are a mean of 0.7 eV (130%) from measured ones, which is worse than guessing no change. SrRuO₃'s screening length on BaTiO₃ is 2.1 and 3.4 times two measured ones. An electrode twice as thick moved two stacks' changes by 0.05 eV (14 and 10%). Faces of nearly the same energy can have very different barriers, and the search can miss a lower one. Between HfO₂, Hf₀.₅Zr₀.₅O₂ and ZrO₂ on one electrode, beyond the usual shift between those films, 30% of the barriers differed by over 0.25 eV (14% of their mean), and the worst by 2.5 eV, which can reverse the change on switching. So such a difference may come from the face that was found, and not from the film or electrode."], "members": [{"member": "Ti-ended TiN(111)", "note": "Its cell has 79 Å², with an electrode strained by up to 1%. The film is reconstructed at both faces, which can move a barrier by several tenths of an eV. ", "r²SCAN+rVV10": 0.053}, {"member": "W(110)", "note": "Its cell has 79 Å², with an electrode strained by up to 2%. The film is reconstructed at the face that the polarisation points away from, which can move a barrier by several tenths of an eV. ", "r²SCAN+rVV10": 0.09}]}, {"quantity": "the built-in voltage, as the top's electron barrier less the bottom's at no displacement field, in V", "methods_and_checks": ["Each is a shorted, periodic stack at 0 K, relaxed in r²SCAN+rVV10 in VASP from one domain, with interfaces that the learned potential PET-MAD proposed. The other methods are single points on that structure. The electrodes are strained onto the film, by amounts and in cells that can differ between members. An alloy is one ordered arrangement. A stack with an electrode of pure Fe, Co or Ni has collinear spin, and any other has no spin, even if it's magnetic. A barrier is the distance from the Fermi level to the film's band edge, extrapolated to its outermost cations along the straight line of the electrostatic potential at its middle's atoms, whose slope is the field. In a polar (001) fluorite that line is fitted with a tail from each face, which falls to 31% a plane, so its field is the one that the middle would have without the faces' distortions. The four built-in voltages that we checked against measurements were a mean of 1.3 V (about 190%) off, and two had the wrong sign. Faces of nearly the same energy can have very different barriers, and the search can miss a lower one. Between HfO₂, Hf₀.₅Zr₀.₅O₂ and ZrO₂ on one electrode, beyond the usual shift between those films, 30% of the barriers differed by over 0.25 eV (14% of their mean), and the worst by 2.5 eV, which can reverse the change on switching. So such a difference may come from the face that was found, and not from the film or electrode."], "members": [{"member": "Ti-ended TiN(111)", "note": "Its cell has 79 Å², with an electrode strained by up to 1%. The film is reconstructed at both faces, which can move a barrier by several tenths of an eV. ", "r²SCAN+rVV10": 1.37, "PBEsol": 1.29, "LDA": 1.31, "RPBE": 1.3}, {"member": "W(110)", "note": "Its cell has 79 Å², with an electrode strained by up to 2%. The film is reconstructed at the face that the polarisation points away from, which can move a barrier by several tenths of an eV. ", "r²SCAN+rVV10": 0.64, "PBEsol": 0.6, "LDA": 0.6, "RPBE": 0.61}], "agreement": {"margin": 0.05, "all methods": {"on_each_member's_sign": {"agree": 2, "disagree": 0}, "on_each_pair's_order": {"agree": 1, "disagree": 0}}, "PBEsol against r²SCAN+rVV10": {"on_each_member's_sign": {"agree": 2, "disagree": 0}, "on_each_pair's_order": {"agree": 1, "disagree": 0}, "mean_difference": -0.06, "mean_absolute_difference_as_percent_of_the_mean_size": 6.0, "mean_absolute_difference_in_changes_between_members_as_percent_of_their_mean_size": 5.5}, "LDA against r²SCAN+rVV10": {"on_each_member's_sign": {"agree": 2, "disagree": 0}, "on_each_pair's_order": {"agree": 1, "disagree": 0}, "mean_difference": -0.05, "mean_absolute_difference_as_percent_of_the_mean_size": 5.0, "mean_absolute_difference_in_changes_between_members_as_percent_of_their_mean_size": 2.7}, "RPBE against r²SCAN+rVV10": {"on_each_member's_sign": {"agree": 2, "disagree": 0}, "on_each_pair's_order": {"agree": 1, "disagree": 0}, "mean_difference": -0.05, "mean_absolute_difference_as_percent_of_the_mean_size": 5.0, "mean_absolute_difference_in_changes_between_members_as_percent_of_their_mean_size": 5.5}}}, {"quantity": "the energy polarised upwards less downwards, in J/m²", "methods_and_checks": ["Each is a shorted, periodic stack at 0 K, relaxed in r²SCAN+rVV10 in VASP from one domain, with interfaces that the learned potential PET-MAD proposed. The other methods are single points on that structure. The electrodes are strained onto the film, by amounts and in cells that can differ between members. An alloy is one ordered arrangement. A stack with an electrode of pure Fe, Co or Ni has collinear spin, and any other has no spin, even if it's magnetic. These energies have no measured values to be checked against. Faces of nearly the same energy can have very different barriers, and the search can miss a lower one. Between HfO₂, Hf₀.₅Zr₀.₅O₂ and ZrO₂ on one electrode, beyond the usual shift between those films, 30% of the barriers differed by over 0.25 eV (14% of their mean), and the worst by 2.5 eV, which can reverse the change on switching. So such a difference may come from the face that was found, and not from the film or electrode."], "members": [{"member": "Ti-ended TiN(111)", "note": "Its cell has 79 Å², with an electrode strained by up to 1%. The film is reconstructed at both faces, which can move a barrier by several tenths of an eV. ", "r²SCAN+rVV10": -0.89, "PBEsol": -0.76, "LDA": -0.74, "RPBE": -0.81}, {"member": "W(110)", "note": "Its cell has 79 Å², with an electrode strained by up to 2%. The film is reconstructed at the face that the polarisation points away from, which can move a barrier by several tenths of an eV. ", "r²SCAN+rVV10": -1.23, "PBEsol": -1.22, "LDA": -1.27, "RPBE": -1.05}], "agreement": {"margin": 0.03, "all methods": {"on_each_member's_sign": {"agree": 2, "disagree": 0}, "on_each_pair's_order": {"agree": 1, "disagree": 0}}, "PBEsol against r²SCAN+rVV10": {"on_each_member's_sign": {"agree": 2, "disagree": 0}, "on_each_pair's_order": {"agree": 1, "disagree": 0}, "mean_difference": 0.07, "mean_absolute_difference_as_percent_of_the_mean_size": 6.6, "mean_absolute_difference_in_changes_between_members_as_percent_of_their_mean_size": 35.3}, "LDA against r²SCAN+rVV10": {"on_each_member's_sign": {"agree": 2, "disagree": 0}, "on_each_pair's_order": {"agree": 1, "disagree": 0}, "mean_difference": 0.055, "mean_absolute_difference_as_percent_of_the_mean_size": 9.0, "mean_absolute_difference_in_changes_between_members_as_percent_of_their_mean_size": 55.9}, "RPBE against r²SCAN+rVV10": {"on_each_member's_sign": {"agree": 2, "disagree": 0}, "on_each_pair's_order": {"agree": 1, "disagree": 0}, "mean_difference": 0.13, "mean_absolute_difference_as_percent_of_the_mean_size": 12.3, "mean_absolute_difference_in_changes_between_members_as_percent_of_their_mean_size": 29.4}}}]}